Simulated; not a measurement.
{"formula": "AgCuCdSiS4", "space_group": "I-4", "property": "band gap under pressure", "method": {"name": "r²SCAN, from cells of slightly less and more volume with the shape and atoms relaxed, at 0 K", "program": "dft", "known_error": "In our tests of r²SCAN on nine mostly stiff crystals without moments, the gap's dE/d ln V was on average 1.0 eV from the measured one and its dE/dP 7 meV per GPa, though a soft crystal's error per GPa can be many times that."}, "notes": ["The remaining notes are on the crystal's structure and ground state.", "r²SCAN puts Cu's and Ag's filled d levels too high, so such a compound's gap is typically 0.6 to 1.1 eV too narrow, and can close."], "values": {"gap_slope_with_pressure_meV_per_GPa": 51.2, "gap_slope_with_log_volume_eV": -3.72, "least_direct_gap_slope_with_log_volume_eV": -3.72, "hydrostatic_bulk_modulus_GPa": 72.6}, "structure": {"cell": {"a": 5.555, "c": 10.663}, "sites": [["Ag", "2a", 0, 0, 0], ["Cu", "2b", 0, 0, 0.5], ["Cd", "2c", 0, 0.5, 0.25], ["Si", "2d", 0, 0.5, 0.75], ["S", "8g", 0.1992, 0.2644, 0.6291]], "relaxed_in": "r²SCAN", "starting_structure": "a calculated one from the Open Quantum Materials Database"}, "ground_state": {"method": "r²SCAN", "program": "dft", "energy_above_hull_meV_per_atom": 11, "band_gap_eV": 1.27, "magnetic_order": "none"}, "notes_on_the_results": {"notes": ["With 2% less and more volume (steps of 0.02 in ln V), and the shape and atoms relaxed, the pressure changes by +1.52 and −1.38 GPa, which is a bulk modulus of 72.6 GPa. Each 1% of volume changes a by 0.27% and c by 0.46%.", "The r²SCAN gap changes by +75 meV when squeezed and by −74 meV when stretched, so dE/d ln V is −3.72 eV and dE/dP is 51.2 meV per GPa.", "The gap stays direct, so the least direct gap has nearly the same slope."]}, "run_times": {"this_property": ["r²SCAN relaxation in a fixed cell, 5 runs (8 atoms, 245 k-points): from 8 s (1 step) to 11 s (3 steps) on 16 vCPUs (AMD EPYC), summing to 46 s.", "r²SCAN single point with band energies, 3 runs (8 atoms, 4×4×4 k-mesh, bands at 24 k-points): 12 to 13 s each on 4 vCPUs (AMD EPYC), summing to 37 s.", "Together these used 15 vCPU-minutes."]}}